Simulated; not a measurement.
{"formula": "MgPtCuZn", "space_group": "I-4m2", "property": "plasma frequency and Fermi velocity", "method": {"name": "r²SCAN", "program": "The DFT code and BoltzTraP2 26.3.1", "known_error": "In our tests on 28 metals, its plasma frequencies missed the measured ones by 13% in the median and were mostly too high, most of all in the magnets Fe and FeSn, at 1.7 and 2.6 times the measured."}, "notes": ["BoltzTraP2 interpolated the bands from 301 irreducible k-points. The sums over the Fermi surface are at 300 K, without spin–orbit coupling. The plasma frequency is Drude's, unscreened. All electrons are taken to have one mean free path λ, which isn't calculated. Correlations that make electrons heavier are left out."], "structure": {"cell": {"a": 3.928, "c": 7.365}, "sites": [["Mg", "2a", 0, 0, 0], ["Pt", "2c", 0, 0.5, 0.25], ["Cu", "2d", 0, 0.5, 0.75], ["Zn", "2b", 0, 0, 0.5]], "relaxed_in": "r²SCAN", "starting_structure": "a calculated one from the Alexandria database"}, "values": {"plasma_frequency_eV": 7.33, "rms_fermi_velocity_1e5_m_per_s": 9.65, "resistivity_times_mean_free_path_1e-16_ohm_m2": 9.54, "lowest_plasma_frequency_eV": 6.71, "highest_plasma_frequency_eV": 8.45, "resistivity_times_mean_free_path_along_best_axis_1e-16_ohm_m2": 7.9, "resistivity_times_mean_free_path_along_worst_axis_1e-16_ohm_m2": 10.7}, "ground_state": {"method": "r²SCAN", "program": "dft", "energy_above_hull_meV_per_atom": 55, "magnetic_order": "none"}, "notes_on_the_results": {"notes": ["The plasma frequency is 6.71 eV in the ab plane and 8.45 along c, with a root mean square of 7.33. On their own k-mesh, these sums have 0.31 states per eV and atom at the Fermi level.", "The resistivity times λ is 10.7 × 10⁻¹⁶ Ω m² in the ab plane and 7.90 along c, with a harmonic mean of 9.54."]}, "run_times": {"this_property": ["r²SCAN single point with band energies, 3 runs (4 atoms, 800 k-points): from 10 s (bands at 163 k-points) to 13 s (bands at 320 k-points) on 4 vCPUs (AMD EPYC), summing to 35 s.", "BoltzTraP2, band interpolation and Boltzmann transport, 2 runs (4 atoms, 3 bands): 9 s (301 irreducible k-points) and 10 s (163 irreducible k-points) on 4 vCPUs (AMD EPYC).", "Together these used 3.6 vCPU-minutes."]}}